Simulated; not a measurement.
{"formula": "BaCa2MgPd", "space_group": "P4/mmm", "property": "magnetic ground state among collinear orders", "method": {"name": "r²SCAN", "program": "dft", "known_error": "On metals with no moment on V to Ni or in an f shell in our tests, it told rightly whether a magnet has a net moment or is an antiferromagnet in 4 of 7, gave moments to 7 of 18 that have no magnetic order, and made weak magnets' moments several times too large. Its competing phases and elements may have used any of our builds. Put on one zero, their energies agreed within 0.13 meV per atom in nine of ten, but about one magnetic run in fifty ended in another state."}, "notes": ["The moments are spins alone, and a site's is that within a sphere whose radius is about 0.4 of its atom's shortest bond.", "The polarisation is averaged over about 0.1 eV.", "r²SCAN can give a metal moments that are too large, or that the real one lacks, and can choose the wrong order."], "caution": "Some of these results are doubtful; see the notes after them.", "values": {"magnetic_order": "ferromagnetic", "kind_of_order_is_decided_in_this_method": true, "net_moment_μB_per_formula_unit": 0.82, "magnetisation_T": 0.055, "site_moments_μB": {"Ba": 0.2, "Pd": 0.08}, "spin_polarisation_at_fermi_level_percent": 10, "list_of_orders": [{"order": "parallel spins", "energy_meV_per_magnetic_atom": 0}, {"order": "spins opposed in all of the Ba–Ba pairs at 5.45 Å", "energy_meV_per_magnetic_atom": 37}, {"order": "no moments", "energy_meV_per_magnetic_atom": 54}]}, "structure": {"cell": {"a": 5.625, "c": 5.449}, "sites": [["Ba", "1a", 0, 0, 0], ["Ca", "2e", 0, 0.5, 0.5], ["Mg", "1c", 0.5, 0.5, 0], ["Pd", "1d", 0.5, 0.5, 0.5]], "relaxed_in": "r²SCAN", "starting_structure": "a calculated one from the Alexandria database"}, "ground_state": {"method": "r²SCAN", "program": "dft", "energy_above_hull_meV_per_atom": 63}, "notes_on_the_results": {"notes": ["By their coarse meshes of k-points, the list's energies can be several meV off.", "This is the lowest state found from eight collinear starts. The list's distances and energies, per Ba, are from rougher runs with fewer k-points, on the structure relaxed from parallel spins. With the full k-points, and relaxed only where that promised a gain, the best other state lies 39 meV per Ba higher. Most of the moment lies outside the spheres of the atoms that count as magnetic, so these energies aren't couplings between those atoms' spins."]}}